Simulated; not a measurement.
{"formula": "C8H7N9O8", "space_group": "P-1", "property": "electric field gradients and quadrupole couplings", "method": {"name": "r²SCAN+rVV10", "program": "dft", "known_error": "In our tests on 74 crystals, 83 quadrupole couplings of various elements lay typically 10% from the measured ones, and within 25% four times in five, though small ones can be far off."}, "notes": ["The gradients are for atoms at rest. Vzz is the tensor's principal value of largest size. A coupling is the size of eQVzz/h, for the isotope's tabulated quadrupole moment Q (Stone, IAEA, INDC(NDS)-0833, 2021). A site's number counts its element's sites in the structure's order.", "Our tests had no ²H, and no ¹⁴N in a molecule. Where water or a CH₃, NH₃ or NH₄ group turns, a measured coupling is an average, and can be far smaller.", "The remaining notes are on the crystal's structure and ground state.", "In a crystal of molecules, the gap in r²SCAN+rVV10 was typically 35 to 45% narrower than by G₀W₀ in our tests."], "caution": "Some of these results are doubtful; see the notes after them.", "values": {"sites": {"C1": {"Vzz_1e21_V_per_m2": 4.11, "asymmetry": 0.11}, "C2": {"Vzz_1e21_V_per_m2": -3.33, "asymmetry": 0.4}, "C3": {"Vzz_1e21_V_per_m2": 2.28, "asymmetry": 0.18}, "C4": {"Vzz_1e21_V_per_m2": 2.42, "asymmetry": 0.19}, "C5": {"Vzz_1e21_V_per_m2": -1.43, "asymmetry": 0.95}, "C6": {"Vzz_1e21_V_per_m2": -4.37, "asymmetry": 0.8}, "C7": {"Vzz_1e21_V_per_m2": 2.02, "asymmetry": 0.36}, "C8": {"Vzz_1e21_V_per_m2": 2.41, "asymmetry": 0.87}, "H1": {"Vzz_1e21_V_per_m2": 2.77, "asymmetry": 0.08, "isotope": "2H", "quadrupole_coupling_size_MHz": 0.191, "highest_NQR_line_MHz": 0.147}, "H2": {"Vzz_1e21_V_per_m2": 2.73, "asymmetry": 0.09, "isotope": "2H", "quadrupole_coupling_size_MHz": 0.189, "highest_NQR_line_MHz": 0.146}, "H3": {"Vzz_1e21_V_per_m2": 2.69, "asymmetry": 0.08, "isotope": "2H", "quadrupole_coupling_size_MHz": 0.186, "highest_NQR_line_MHz": 0.143}, "H4": {"Vzz_1e21_V_per_m2": 2.77, "asymmetry": 0.07, "isotope": "2H", "quadrupole_coupling_size_MHz": 0.191, "highest_NQR_line_MHz": 0.147}, "H5": {"Vzz_1e21_V_per_m2": 2.61, "asymmetry": 0.06, "isotope": "2H", "quadrupole_coupling_size_MHz": 0.18, "highest_NQR_line_MHz": 0.138}, "H6": {"Vzz_1e21_V_per_m2": 2.9, "asymmetry": 0.06, "isotope": "2H", "quadrupole_coupling_size_MHz": 0.2, "highest_NQR_line_MHz": 0.153}, "H7": {"Vzz_1e21_V_per_m2": 2.66, "asymmetry": 0.07, "isotope": "2H", "quadrupole_coupling_size_MHz": 0.184, "highest_NQR_line_MHz": 0.141}, "O1": {"Vzz_1e21_V_per_m2": -21.7, "asymmetry": 0.76, "isotope": "17O", "quadrupole_coupling_size_MHz": 13.4, "highest_NQR_line_MHz": 3.7}, "O2": {"Vzz_1e21_V_per_m2": -21.9, "asymmetry": 0.74, "isotope": "17O", "quadrupole_coupling_size_MHz": 13.5, "highest_NQR_line_MHz": 3.73}, "O3": {"Vzz_1e21_V_per_m2": -21.9, "asymmetry": 0.71, "isotope": "17O", "quadrupole_coupling_size_MHz": 13.6, "highest_NQR_line_MHz": 3.76}, "O4": {"Vzz_1e21_V_per_m2": 20.9, "asymmetry": 0.96, "isotope": "17O", "quadrupole_coupling_size_MHz": 13.0, "highest_NQR_line_MHz": 3.45}, "O5": {"Vzz_1e21_V_per_m2": -22.3, "asymmetry": 0.71, "isotope": "17O", "quadrupole_coupling_size_MHz": 13.8, "highest_NQR_line_MHz": 3.83}, "O6": {"Vzz_1e21_V_per_m2": -22.6, "asymmetry": 0.56, "isotope": "17O", "quadrupole_coupling_size_MHz": 14.0, "highest_NQR_line_MHz": 3.98}, "O7": {"Vzz_1e21_V_per_m2": 20.7, "asymmetry": 0.99, "isotope": "17O", "quadrupole_coupling_size_MHz": 12.8, "highest_NQR_line_MHz": 3.4}, "O8": {"Vzz_1e21_V_per_m2": -22.7, "asymmetry": 0.54, "isotope": "17O", "quadrupole_coupling_size_MHz": 14.1, "highest_NQR_line_MHz": 4.01}, "N1": {"Vzz_1e21_V_per_m2": -1.74, "asymmetry": 0.3, "Vzz_axis": "at 62° to its shortest bond (to O)", "isotope": "14N", "quadrupole_coupling_size_MHz": 0.859, "highest_NQR_line_MHz": 0.709}, "N2": {"Vzz_1e21_V_per_m2": -1.44, "asymmetry": 0.43, "Vzz_axis": "at 62° to its shortest bond (to O)", "isotope": "14N", "quadrupole_coupling_size_MHz": 0.714, "highest_NQR_line_MHz": 0.612}, "N3": {"Vzz_1e21_V_per_m2": -12.2, "asymmetry": 0.54, "Vzz_axis": "at 87° to its shortest bond (to N)", "isotope": "14N", "quadrupole_coupling_size_MHz": 6.02, "highest_NQR_line_MHz": 5.33}, "N4": {"Vzz_1e21_V_per_m2": -1.09, "asymmetry": 0.57, "Vzz_axis": "at 84° to its shortest bond (to O)", "isotope": "14N", "quadrupole_coupling_size_MHz": 0.54, "highest_NQR_line_MHz": 0.482}, "N5": {"Vzz_1e21_V_per_m2": -7.69, "asymmetry": 0.44, "Vzz_axis": "at 88° to its shortest bond (to C)", "isotope": "14N", "quadrupole_coupling_size_MHz": 3.8, "highest_NQR_line_MHz": 3.27}, "N6": {"Vzz_1e21_V_per_m2": 1.1, "asymmetry": 0.99, "isotope": "14N", "quadrupole_coupling_size_MHz": 0.546, "highest_NQR_line_MHz": 0.544}, "N7": {"Vzz_1e21_V_per_m2": 8.64, "asymmetry": 0.99, "isotope": "14N", "quadrupole_coupling_size_MHz": 4.27, "highest_NQR_line_MHz": 4.26}, "N8": {"Vzz_1e21_V_per_m2": -9.03, "asymmetry": 0.81, "Vzz_axis": "at 34° to its shortest bond (to C)", "isotope": "14N", "quadrupole_coupling_size_MHz": 4.46, "highest_NQR_line_MHz": 4.24}, "N9": {"Vzz_1e21_V_per_m2": -6.61, "asymmetry": 0.43, "Vzz_axis": "at 84° to its shortest bond (to C)", "isotope": "14N", "quadrupole_coupling_size_MHz": 3.27, "highest_NQR_line_MHz": 2.8}}}, "structure": {"cell": {"a": 8.448, "b": 9.248, "c": 9.543, "alpha": 113.62, "beta": 105.79, "gamma": 92.59}, "sites": [["C", "2i", 0.117, 0.2136, 0.4853], ["C", "2i", 0.2265, 0.8551, 0.1058], ["C", "2i", 0.2378, 0.8987, 0.9863], ["C", "2i", 0.238, 0.5743, 0.2382], ["C", "2i", 0.3269, 0.7903, 0.9015], ["C", "2i", 0.3449, 0.3101, 0.7578], ["C", "2i", 0.3401, 0.649, 0.1852], ["C", "2i", 0.345, 0.5123, 0.3323], ["H", "2i", -0.0005, 0.1357, 0.451], ["H", "2i", 0.102, 0.338, 0.5411], ["H", "2i", 0.1537, 0.192, 0.3782], ["H", "2i", 0.173, 0.9053, 0.2016], ["H", "2i", 0.2753, 0.408, 0.7879], ["H", "2i", 0.3142, 0.4475, 0.396], ["H", "2i", 0.3681, 0.2655, 0.8494], ["O", "2i", 0.0119, 0.3625, 0.8624], ["O", "2i", -0.0038, 0.4749, 0.2517], ["O", "2i", 0.133, 0.1295, 0.0688], ["O", "2i", 0.205, 0.9334, 0.4308], ["O", "2i", 0.2067, 0.0541, 0.8522], ["O", "2i", 0.2493, 0.7242, 0.6327], ["O", "2i", 0.4232, 0.0285, 0.6477], ["O", "2i", 0.4864, 0.1975, 0.2285], ["N", "2i", 0.0637, 0.5617, 0.2069], ["N", "2i", 0.1878, 0.0363, 0.968], ["N", "2i", 0.2465, 0.1868, 0.6041], ["N", "2i", 0.2948, 0.0419, 0.5587], ["N", "2i", 0.306, 0.729, 0.0869], ["N", "2i", 0.3667, 0.7723, 0.7565], ["N", "2i", 0.3711, 0.6883, 0.9622], ["N", "2i", 0.4996, 0.4547, 0.6627], ["N", "2i", 0.5042, 0.3724, 0.7531]], "relaxed_in": "r²SCAN+rVV10", "starting_structure": "a measured one from the Crystallography Open Database"}, "ground_state": {"method": "r²SCAN+rVV10", "program": "dft", "energy_above_hull_meV_per_atom": 663, "magnetic_order": "none"}, "notes_on_the_results": {"notes": ["By Löwdin's projections, N3's p orbital along the axis of Vzz holds 1.61 electrons, and the two across it 1.11 each on average; N7's p orbital along the axis of Vzz holds 0.97 electrons, and the two across it 1.39 each on average; N8's p orbital along the axis of Vzz holds 1.54 electrons, and the two across it 1.11 each on average. These counts move charge from anions to cations, so they compare only between sites with like neighbours, and to about 0.03 electron. In our tests such counts followed large changes of a gradient, but not always those of about 10%.", "Where the asymmetry is near 1, Vzz's sign and axis say little.", "The remaining notes are on the crystal's structure and ground state.", "Its volume ends 6% smaller than in the measured structure from which it began. The calculation leaves out thermal and zero-point expansion."]}, "run_times": {"this_property": ["r²SCAN+rVV10 single point with electric field gradients (64 atoms, 64 k-points): 31 s on 16 vCPUs (AMD EPYC).", "r²SCAN+rVV10 single point (64 atoms, 64 k-points): 51 s on 16 vCPUs (AMD EPYC).", "Together these used 22 vCPU-minutes."]}}